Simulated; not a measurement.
{"material": "amorphous Hf₇₇Al₁₅Zr₈ oxynitride with 42% N", "nominal_atomic_percent": {"Al": 5.79, "Hf": 29.72, "N": 25.79, "O": 35.61, "Zr": 3.09}, "how_its_cells_were_made": "The learned potential PET-MAD-S 1.6 cooled 6 melts of about 100 atoms (starting temperature 4300 to 4500 K) at 94 to 99 K/ps, with its pressure corrected to DFT's, to 45% of their starting temperature, and then to 300 K in a few ps. VASP, in r²SCAN+rVV10 without spin, then relaxed each glass's atoms and volume at 0 K. Springs kept the hot anions from pairing. So fast a quench leaves more disorder than a real glass has, and the composition may really crystallise or unmix.", "cell": "Number 4 of 6. One cell's values scatter about the glass's.", "atoms_in_the_cell": {"Al": 6, "Hf": 30, "N": 26, "O": 36, "Zr": 3}, "structure": {"method": "A learned potential's quench, last relaxed in r²SCAN+rVV10 by our DFT code.", "cubic_cell_side_angstrom": 10.88, "positions_angstrom": {"Al": [[5.3, 6.14, 9.61], [1.33, 9.37, 0.92], [6.93, 8.89, 2.19], [0.79, 5.36, 6.07], [9.45, 2.42, 2.23], [8.86, 5.44, 6.37]], "Hf": [[5.27, 3.59, 0.66], [7.73, 6.74, 3.84], [9.62, 8.08, 1.35], [10.25, 2.38, 5.13], [2.37, 10.2, 8.36], [4.13, 9.04, 0.59], [6.87, 3.64, 3.78], [4.79, 1.2, 9.35], [4.36, 0.74, 2.62], [8.37, 0.55, 7.54], [3.78, 8.94, 5.38], [5.23, 1.16, 6.0], [7.05, 0.18, 0.28], [8.34, 5.14, 0.46], [10.65, 3.22, 8.53], [7.47, 0.54, 3.54], [7.6, 8.98, 5.81], [2.83, 6.89, 8.22], [10.38, 5.04, 3.22], [0.16, 7.3, 9.62], [10.03, 0.45, 10.83], [1.42, 7.5, 3.7], [2.0, 1.75, 0.28], [7.09, 3.48, 8.74], [5.29, 9.0, 8.24], [3.45, 3.91, 7.53], [4.63, 6.17, 3.03], [2.13, 3.59, 3.11], [8.17, 8.55, 9.45], [6.06, 6.24, 6.46]], "N": [[4.38, 0.15, 7.59], [8.7, 0.94, 1.49], [9.09, 6.39, 2.36], [3.46, 8.7, 7.34], [9.58, 2.19, 7.12], [1.41, 5.57, 2.69], [8.5, 0.02, 9.53], [8.06, 7.0, 5.93], [1.57, 5.8, 9.57], [7.94, 9.05, 0.68], [5.66, 8.24, 6.06], [6.02, 5.51, 4.52], [4.65, 5.69, 7.91], [1.26, 8.29, 8.23], [4.18, 1.78, 0.81], [0.15, 6.7, 4.97], [7.92, 8.93, 3.73], [5.85, 1.85, 3.74], [0.2, 1.98, 10.12], [6.02, 10.44, 2.08], [6.81, 4.27, 1.89], [3.05, 9.9, 2.13], [8.55, 2.3, 3.89], [9.18, 6.87, 10.54], [1.69, 9.2, 4.95], [5.44, 10.17, 10.09]], "O": [[6.57, 4.92, 10.16], [9.32, 10.03, 6.35], [0.86, 3.93, 4.98], [4.23, 10.78, 4.71], [8.86, 3.9, 9.61], [3.45, 7.2, 4.27], [9.63, 8.1, 8.18], [7.21, 9.59, 7.79], [4.78, 3.23, 8.97], [4.22, 7.64, 9.74], [8.83, 4.78, 4.66], [6.2, 7.31, 2.41], [0.35, 8.99, 2.55], [2.54, 1.61, 3.31], [10.65, 9.35, 10.72], [0.91, 0.32, 1.28], [1.61, 3.25, 7.82], [0.11, 2.89, 3.02], [6.64, 1.74, 7.7], [2.39, 5.6, 6.69], [2.5, 9.58, 10.44], [3.63, 7.2, 1.49], [10.34, 5.05, 7.22], [10.86, 0.66, 4.56], [1.01, 7.49, 0.68], [4.02, 4.3, 2.62], [9.6, 4.0, 1.46], [6.57, 7.38, 8.98], [1.98, 3.6, 1.04], [2.78, 1.13, 9.41], [7.42, 4.7, 7.16], [7.1, 0.24, 5.57], [6.55, 2.13, 10.43], [0.89, 10.72, 7.26], [4.24, 5.19, 10.85], [4.29, 2.93, 6.08]], "Zr": [[0.16, 8.96, 6.61], [1.42, 10.67, 3.51], [2.29, 5.72, 0.62]]}}, "density": {"method": "The volume that VASP's r²SCAN+rVV10 gave after the learned potential's quench.", "known_error": "It was 4% from the measured density (root mean square) in 45 oxide glasses and dense films.", "g_per_cm3": 8.68}, "thermal_conductivity": {"method": "Calculated by the harmonic theory of Allen and Feldman, in r²SCAN+rVV10 without spin, by our plane-wave PAW DFT code. That relaxed the cell's atoms again at its volume, to 0.003 eV/Å, and found its force constants by perturbation theory, at 500 eV and Γ. They were interpolated to 4×4×4 wavevectors, with the long-ranged forces of the Born charges. A mode's diffusivity sums its couplings to the others by the heat flux, and we gave that sum's delta function a Gaussian's standard deviation of 1.2 meV, which is four spacings of the lower half of the modes. The modes have Bose–Einstein statistics, and the structure is frozen at every temperature. Anharmonicity, the long free paths of sound waves, any electrons' heat and a film's interfaces are left out.", "known_error": "It usually reads low, and it failed its check on films. For about 55 bulk oxide glasses at room temperature, it gave a median 0.8 of the measured value, and 0.65 to 1.1 for eight in ten. About a quarter of those were measured as diffusivities, which we multiplied by our own heat capacities. For 19 oxide and nitride films the median was 0.8 too, but that range was 0.5 to 1.6, and it predicted the changes between one laboratory's films no better than assuming none. In–Zn and In–Ga–Zn oxides read 0.45 to 0.75, and no oxide of Hf or Zr could be checked. Other temperatures are nearly unchecked, and the cold values can be much lower still, as Si₃N₄'s was at 100 K.", "at_300_k_w_per_m_k": 0.761, "along_x_y_and_z_at_300_k_w_per_m_k": [0.818, 0.767, 0.7], "by_temperature_w_per_m_k": {"100 K": 0.377, "150 K": 0.512, "200 K": 0.619, "250 K": 0.701, "300 K": 0.761, "400 K": 0.839, "500 K": 0.884, "600 K": 0.911}}, "dielectric_response": {"method": "Perturbation theory in r²SCAN+rVV10 by our DFT code, on a shifted 2×2×2 mesh, with the ions' part from the harmonic modes at Γ. One soft mode can dominate that part in a cell.", "known_error": "These weren't themselves checked against measurements. In 356 oxide cells both constants were a median 2% above those of a method in VASP, whose static constant erred by about 25% against measured oxides. That one was 1.6 to 1.8 times too high for five of nine films with much La or Zr, and only 0.4 to 0.6 of the four highest measured constants, those of Nb₂O₅, SrTa₂O₆, LaLuO₃ and a bismuth borate.", "electronic_dielectric_constant": 5.42, "static_dielectric_constant": 24.5, "mean_born_charges_e": {"Al": 2.88, "Hf": 4.78, "N": -3.23, "O": -2.56, "Zr": 5.26}}, "run_times": ["r²SCAN+rVV10 relaxation, perturbation theory with a field and Allen–Feldman sums in our DFT code (101 atoms): 778 s on 16 vCPUs (AMD EPYC)."]}